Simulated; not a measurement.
{"step": "TiBr4* + SiH3* → TiBr3* + SiH3Br*", "face": "C54-TiSi₂(131)", "about": "Part of a network of reactions for the thermal atomic layer deposition of TiSi2 on itself. The slab was cut from the crystal at rev-vdW-DF2's lattice (a = 4.805, b = 8.267, c = 8.541 Å), and is 7.5 Å thick, with its lowest 50% of atoms held and Si and Ti outermost. In rev-vdW-DF2 its surface energy is 10% above that of the lowest face that was tried, (111), at chemical potentials midway between those of the film's equilibria with its two neighbouring solids. In rev-vdW-DF2's tests of this slab with Cl, CO and an adatom, a finer k-mesh than the energies' moved an energy of adsorption by up to 0.01 eV (0.8%), a wider cell (where the site was the same) by 0.008 eV (0.5%), and more held layers by 0.01 eV (0.7%), where the percentages are of those energies' mean size. By rev-vdW-DF2's static energies this ending would take up more Si even at the film's Si-poor limit, so a lone fragment here binds to a face that would probably be partly covered. The film is taken to be this form of the crystal, though it may grow in another, or be amorphous.", "method": "Plane-wave PAW DFT in our DFT code. rev-vdW-DF2 made the structures and vibrations, from starts that learned potentials proposed, and r²SCAN+rVV10, optB88-vdW and RPBE are single points on those structures. optB88-vdW is close kin to rev-vdW-DF2, so their agreement shows little, and RPBE has no dispersion, so it binds large fragments too weakly. A star marks what is adsorbed. Each fragment is alone in its cell on a clean face, where a film that grows is crowded and rough. Energies are electronic, with no zero-point energy unless they say so. The slab is Ti24Si48, with its lowest 36 atoms held, in a cell of 1.11 nm² by 25 Å, with a dipole correction. Its k-mesh is 2×2 shifted for structures and 3×3 shifted for energies, which are extrapolated from a Gaussian smearing of 0.2 eV. Each energy had a search for lower electronic states. rev-vdW-DF2's also tested for a magnet, and the other methods have spin only where it found one. Wavenumbers are with the slab held still, so by the reduced mass the stretch of a bond to one of its atoms is too low, by up to about half where that atom is much the lighter. Reactants and products are each at their lowest found, and apart, from runs that aren't among those timed here. For a metal complex that any cycle doses, a whole silane, H2, O2, O3 and N2O, that is only among the forms in which it lands from the gas. Atoms count as bonded within 1.22 times the sum of their covalent radii plus 0.1 Å, and hollows of different stacking aren't told apart.", "search": "The learned potential PET-MAD began 18 scans and 40 guesses with the bonds half made, and refined the lowest, which it also tried at 24 other places. Another learned potential climbed from 32 copies of the lowest tops. DFT tried 3 of the lowest paths, and a lower one may exist. Moves between sites and conformers are taken to be faster than the step. One calculator jumped between all these structures, which is the likely cause of any warning on its trajectory's energy.", "known_errors": ["Against 15 barriers of small molecules on Ru, Rh, Ir and NiAl, derived from measurements (three are those of functionals that match molecular beams, one of them RPBE), the mean absolute error was 0.41 eV (46% of the mean size) in rev-vdW-DF2, 0.50 (55%) in r²SCAN+rVV10, 0.35 (39%) in optB88-vdW and 0.16 (18%) in RPBE. On average rev-vdW-DF2 put the 7 from the gas 0.56 eV (77%) too low, the 5 splittings on the surface 0.29 eV (31%) too low and the 3 recombinations 0.28 eV (22%) too high. In rev-vdW-DF2, 29 differences between them of over 0.2 eV (0.87 on average) were 58% off, and 86% had the right sign. So rev-vdW-DF2 missed our pass mark (0.2 eV and 25%, with differences under 50% off and 85% right in sign). RPBE met it. Trends between faces are barely tested. No measured case had a halogen, a precursor or a large ligand, or was on Mo or a silicide.", "In all 26 whole reactions that were checked against tabulated enthalpies (of metal halides, carbonyls and RuO₄), all four methods put the way from the gaseous precursor to the film too far uphill, by a mean 1.6 to 1.9 eV a molecule (47% to 57% of the mean size). Their spread doesn't show this error, and how it's shared among the steps is unknown.", "A random 162 steps were searched again on PET-MAD alone, about three times as hard and from another seed. In rev-vdW-DF2 its top was over 0.1 eV lower (about 14% of a typical barrier) in 24, and that much higher in 11. Only 10 of the lower ones were converged saddles that lead to the products, and those were at most 0.5 eV lower.", "As a test of the program alone, VASP made r²SCAN+rVV10 single points on the same structures for 1099 steps of smaller fragments without spin. Its barriers differed from our DFT code's by a mean 0.004 eV (0.6% of their mean size), and by at most 0.03."], "outcome": "The top is a saddle that was converged on DFT's forces, with a negative curvature along its mode. DFT relaxations from its two sides gave the structures before and after it. Those could stop at 0.05 eV/Å, so either may be a shelf and no true minimum.", "top_above_the_reactants_eV": {"r²SCAN+rVV10": 1.26, "optB88-vdW": 0.92, "RPBE": 0.96}, "reaction_energy_eV": {"rev-vdW-DF2": 0.28, "r²SCAN+rVV10": 0.37, "optB88-vdW": 0.15, "RPBE": -0.09, "range": "0.46 eV, 207% of their mean size (0.22 eV without RPBE)", "signs": "differ, but only by RPBE's"}, "rates": {"about": "By transition-state theory, at kT/h over the highest in free energy of the top and the two sides, with no tunnelling, diffusion or count of equivalent paths. Where two fragments meet, a constant is per site, and is to be multiplied by both coverages. The adsorbate's atoms vibrate harmonically on a rigid slab, with imaginary modes and those under 50 cm⁻¹ raised to that, which understates the entropy of what is loosely bound.", "°C": [200, 300, 400], "forward": {"rev-vdW-DF2_zero_point_change_to_the_top_eV": 0.01, "rev-vdW-DF2_prefactor_over_the_top_at_300_°C_per_s": "6.9e+12", "log10_rate_constant_per_s": {"rev-vdW-DF2": [1.4, 3.4, 4.8], "r²SCAN+rVV10": [-0.8, 1.6, 3.3], "optB88-vdW": [2.8, 4.6, 5.9], "RPBE": [2.5, 4.3, 5.6], "range": [3.6, 3.0, 2.6], "range_without_RPBE": [3.6, 3.0, 2.6]}}, "backward": {"rev-vdW-DF2_zero_point_change_to_the_top_eV": -0.02, "rev-vdW-DF2_prefactor_over_the_top_at_300_°C_per_s": "7.9e+11", "log10_rate_constant_per_s": {"rev-vdW-DF2": [3.7, 5.2, 6.2], "r²SCAN+rVV10": [2.6, 4.2, 5.4], "optB88-vdW": [3.8, 5.3, 6.3], "RPBE": [0.8, 2.8, 4.1], "range": [3.0, 2.5, 2.2], "range_without_RPBE": [1.2, 1.1, 0.9]}}}, "in_rev-vdW-DF2": {"apart": {"TiBr4*": "Ti to 2 Si and 3 Ti; Br to 1 Ti (×3); Br to 1 Si and 1 Ti", "SiH3*": "Si to 3 Si and 2 Ti; H to 1 Ti (×2)", "TiBr3*": "Ti to 3 Si and 2 Ti; Br to 1 Ti (×2)", "SiH3Br*": "Si to 2 Ti; H to 1 Ti; Br to 1 Ti"}, "along_the_path": {"before": {"eV_against_the_top_on_the_structures_mesh": -0.43, "parting_Ti1–Br2_Å": 2.58, "forming_Br2–Si6_Å": 4.01, "bonded": "Ti to 3 Si and 2 Ti; Br to 1 Ti (×2); Br to 2 Ti; Si to 1 Si and 1 Ti; H to 1 Ti"}, "top": {"eV_against_the_top_on_the_structures_mesh": 0.0, "parting_Ti1–Br2_Å": 3.12, "forming_Br2–Si6_Å": 3.23, "bonded": "Ti to 3 Si and 2 Ti; Br to 1 Ti (×2); Br to 2 Ti; Si to 1 Si and 1 Ti; H to 1 Ti (×2)"}, "after": {"eV_against_the_top_on_the_structures_mesh": -0.2, "parting_Ti1–Br2_Å": 3.93, "forming_Br2–Si6_Å": 2.5, "bonded": "Ti to 3 Si and 2 Ti; Br to 1 Ti (×3); Si to 1 Si and 1 Ti; H to 1 Ti (×2)"}}, "at_the_top": {"bonds_to_the_slab_Å": {"Ti1–Si(s)": [2.6, 2.76, 2.89], "Ti1–Ti(s)": [3.04, 3.23], "Br2–Ti(s)": [2.62], "Br3–Ti(s)": [2.77, 2.92], "Br5–Ti(s)": [2.5], "Si6–Si(s)": [2.34], "Si6–Ti(s)": [2.54], "H7–Ti(s)": [2.07], "H8–Ti(s)": [2.09]}, "own_bonds_Å": {"Ti1–Br2": 3.12, "Ti1–Br3": 2.64, "Ti1–Br4": 2.4, "Ti1–Br5": 2.58, "Si6–H7": 1.58, "Si6–H8": 1.56, "Si6–H9": 1.49}, "bader_charge_e": -1.03, "bader_charges_e": {"Ti1": 1.44, "Br2": -0.58, "Br3": -0.58, "Br4": -0.52, "Br5": -0.57, "Si6": 1.63, "H7": -0.63, "H8": -0.63, "H9": -0.59}, "work_function_eV": {"clean": 4.38, "with_it": 4.94}, "d_band_centre_of_the_bonded_atoms_when_clean_eV": 1.02, "largest_move_of_a_slab_atom_Å": 0.21, "wavenumbers_cm-1": "58i 37 43 53 58 87 91 105 117 121 133 141 152 189 193 239 284 313 391 474 491 821 940 1034 1682 1762 2180", "structure_Å": "Ti1 0.00 0.00 1.78; Br2 2.26 2.06 2.40; Br3 2.33 -1.22 2.06; Br4 -1.29 1.30 3.32; Br5 -1.19 -2.18 2.50; Si6 4.48 4.37 1.97; H7 5.88 5.10 1.78; H8 5.14 3.02 1.58; H9 4.19 4.46 3.43; Si(s) 0.78 -1.07 -0.64; Si(s) -1.81 0.06 -0.47; Si(s) -0.22 1.91 0.02; Ti(s) 2.43 0.76 0.13; Ti(s) -1.29 -2.38 0.01; Ti(s) 3.28 -2.12 -0.55; Si(s) 3.45 5.20 0.04; Ti(s) 6.05 4.05 0.01"}}, "run_times": ["a search for a fragment's poses with the learned potential PET-MAD (77 atoms): 963 s on 16 vCPUs (AMD EPYC).", "a search for a step's saddles with the learned potential PET-MAD (81 atoms): 1,947 s on 16 vCPUs (AMD EPYC).", "rev-vdW-DF2 search for a saddle and its ends in our DFT code, with the learned potential PET-MAD choosing the steps, 2 runs (81 atoms): 232 to 1,049 s each on 16 vCPUs (AMD EPYC, Intel Xeon).", "rev-vdW-DF2 relaxation of a slab in our DFT code (72 atoms): 31 s on 16 vCPUs (AMD EPYC).", "rev-vdW-DF2 single point on a slab in our DFT code, with a search for lower electronic states, 3 runs (72 to 81 atoms): 14 to 344 s each on 16 vCPUs (AMD EPYC).", "r²SCAN+rVV10 single point on a slab in our DFT code, with a search for lower electronic states, 2 runs (72 to 81 atoms): 104 to 523 s each on 16 vCPUs (AMD EPYC, Intel Xeon).", "optB88-vdW single point on a slab in our DFT code, with a search for lower electronic states, 2 runs (72 to 81 atoms): 31 to 54 s each on 16 vCPUs (AMD EPYC, Intel Xeon).", "RPBE single point on a slab in our DFT code, with a search for lower electronic states, 2 runs (72 to 81 atoms): 40 to 69 s each on 16 vCPUs (Intel Xeon).", "searches for saddles and their ends with a learned potential, and not DFT (81 atoms): 22 s on one shared H100.", "rev-vdW-DF2 force constants of an adsorbate by finite differences in our DFT code, 2 runs (81 atoms): 650 to 681 s each on 16 vCPUs (Intel Xeon)."]}